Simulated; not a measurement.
{"formula": "Ca3(PO4)2", "space_group": "R-3m", "property": "lattice thermal conductivity", "of": {"temperature_K": 300}, "method": {"name": "harmonic phonons by finite displacements in r²SCAN", "program": "Our DFT code for the forces and phonopy 4.13 for the interpolation, with our own scripts for the force constants and sums", "known_error": "In our tests of r²SCAN, 11 of 136 crystals with a measured structure had an imaginary mode, and in 7 crystals whose lowest mode was at 20i to 73i cm⁻¹, VASP's lay within 9 cm⁻¹ of it."}, "notes": ["Wavevectors q are in the reciprocal axes of the conventional cell.", "The remaining notes are on the crystal's structure and ground state.", "The measured crystal that matches it was made under high pressure, and may be only metastable at normal pressure.", "A real form can lie above another if it is made at high pressure or temperature. DFT can also misrank two forms, as r²SCAN puts rutile above anatase, and hcp Co above bcc.", "The gap in r²SCAN is typically 20 to 30% too narrow, by our tests."], "caution": "Some of these results are doubtful; see the notes after them.", "values": {"conductivity_W_per_m_K": null}, "structure": {"cell": {"a": 5.245, "c": 18.638}, "sites": [["Ca", "3a", 0, 0, 0], ["Ca", "6c", 0, 0, 0.2032], ["P", "6c", 0, 0, 0.4051], ["O", "6c", 0, 0, 0.3233], ["O", "18h", 0.1602, 0.8398, 0.567]], "relaxed_in": "r²SCAN", "starting_structure": "a measured one from the Crystallography Open Database"}, "ground_state": {"method": "r²SCAN", "program": "our DFT code", "energy_above_hull_meV_per_atom": 15, "magnetic_order": "none"}, "notes_on_the_results": {"notes": ["No conductivity was calculated, since the Boltzmann equation needs every phonon to be real.", "There are imaginary modes at 2 of the 4 wavevectors that were calculated. The lowest calculated mode is 55i cm⁻¹ at q = (0, 0, 3/2). It has 100% of its kinetic energy on O, and moves the atoms mostly perpendicular to c. O moves furthest. So the crystal would distort at 0 K, unless zero-point motion prevents it. Heat can make such a structure stable, which harmonic phonons can't show.", "The remaining notes are on the crystal's structure and ground state.", "The crystal lies 15 meV per atom above another structure of this formula, one from the Materials Project in space group R3."]}, "run_times": {"this_property": ["Our DFT code, r²SCAN single point, 13 runs (13 atoms, 128 k-points): 9 to 22 s each on 4 vCPUs (AMD EPYC), summing to 4.2 min.", "Our DFT code, r²SCAN single point, 32 runs (26 atoms, 64 k-points): 10 to 32 s each on 16 vCPUs, summing to 7.5 min.", "Our DFT code, r²SCAN DFPT permittivity and Born charges with their ground state (13 atoms, 108 k-points, further k-points of its own for the field's response): 10 s on 16 vCPUs (AMD EPYC).", "phonopy, phonon spectrum and thermal properties from given force constants (13 atoms): 14 s on 4 vCPUs (Intel Xeon).", "phonopy, phonon density of states from given force constants (13 atoms): 6 s on 4 vCPUs (Intel Xeon).", "Together these used 2.4 vCPU-hours."]}}